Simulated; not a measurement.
{"formula": "KInThBr6", "space_group": "P-31c", "property": "Bader charges", "method": {"name": "r²SCAN+rVV10, with Bader's analysis of the density", "program": "our DFT code", "known_error": "In our tests on over 100 crystals, our DFT code's and VASP's mean charges of an element differed by 0.01 e in the median, and by about 0.3 e at most, in perchlorates, where our DFT code's match a calculation with all the electrons."}, "notes": ["A Bader charge is not an oxidation state: in a salt it's usually smaller, and in an alloy it also counts how the atoms share the space.", "Our own script averages the atoms' charges, and gives any maximum of the density on a bond between two like atoms of a non-metal or metalloid to those atoms.", "The values leave out spin–orbit coupling.", "The remaining notes are on the crystal's structure and ground state.", "The gap of a halide in r²SCAN+rVV10 is typically 25 to 35% too narrow, by our tests."], "values": {"mean_charges_e": {"K": 0.86, "In": 0.76, "Th": 2.45, "Br": -0.68}, "mean_basin_volumes_Å3": {"K": 22.6, "In": 32.1, "Th": 21.3, "Br": 43.7}}, "structure": {"cell": {"a": 8.015, "c": 12.653}, "sites": [["K", "2b", 0, 0, 0], ["In", "2c", "1/3", "2/3", 0.25], ["Th", "2d", "2/3", "1/3", 0.25], ["Br", "12i", 0.0385, 0.3753, 0.6234]], "relaxed_in": "r²SCAN+rVV10", "starting_structure": "a calculated one from the Alexandria database"}, "ground_state": {"method": "r²SCAN+rVV10", "program": "our DFT code", "energy_above_hull_meV_per_atom": 42, "magnetic_order": "none"}, "notes_on_the_results": {"notes": ["The basins leave out 4% of the cell, where the density is under 0.001 electrons per bohr³."]}, "run_times": {"this_property": ["Our DFT code, r²SCAN+rVV10 single point with Bader charges (18 atoms, 75 k-points): 19 s on 16 vCPUs (Intel Xeon)."]}}